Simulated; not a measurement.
{"formula": "RuBrCl2", "space_group": "Ama2", "property": "orbital make-up of the electronic states", "method": {"name": "r²SCAN+rVV10, with Löwdin's projections of the states", "program": "our DFT code", "known_error": "In our tests on 61 crystals, our DFT code and VASP agreed within 0.05 eV on a centre and 1 point on a share nine times in ten, but another choice of orbitals often changes a share by 10 to 60% of itself, and typically moves a centre by 0.1 eV, or by 0.3 for an early metal's d and 0.7 for a metal's p."}, "notes": ["Our DFT code projects the states on free atoms' orbitals, made orthogonal by Löwdin's method, and our own script averages over energy, so counts and shares are approximate.", "A shell's centre is the mean energy of the middle 80% of its filled states, over all its element's atoms, and its marks are the means around their 10% and 90% points. Its count includes its share of the bonds, so a formally empty shell has one too.", "Energies are from the Fermi level, and states are counted down to −12 eV, or −17 for Br 4p and Cl 3p. A shell may have gaps between its marks, so its centre is a mean and needn't be a level. Weight in a distant band can pull a mark far out, and the centre too.", "Densities of states are of both spins, and are converged to about 5%, except beside narrow peaks and in dips. Those at the Fermi level are averaged over about 0.1 eV, so beside a steep edge they take in its tail.", "The rest of the states lies in shells that aren't named, such as most elements' outer s, or in no orbital, as between the atoms. Most metals' empty p shells aren't projected on, so their neighbours' counts and shares take in part of that weight.", "These states are calculated without spin–orbit coupling, which would split Br 4p.", "The remaining notes are on the crystal's structure and ground state.", "Without a U, r²SCAN+rVV10 can turn an insulating oxide or halide with moments into a metal.", "r²SCAN+rVV10 can give a metal moments that are too large, or that the real one lacks, and can choose the wrong order."], "values": {"filled_shells": {"Ru 4d": {"electrons_per_atom": 6.7, "centre_eV": -2.54, "lower_mark_eV": -5.5, "upper_mark_eV": -0.3}, "Br 4p": {"electrons_per_atom": 5.1, "centre_eV": -3.24, "lower_mark_eV": -5.3, "upper_mark_eV": -1.1}, "Cl 3p": {"electrons_per_atom": 5.3, "centre_eV": -3.83, "lower_mark_eV": -5.6, "upper_mark_eV": -1.5}}, "states_at_the_fermi_level_per_eV_per_atom": 0.58, "mean_states_per_eV_per_atom_in_ranges_from_the_fermi_level": {"−1.5 to 0 eV": 0.78, "−0.3 to 0 eV": 0.95, "0 to 0.3 eV": 0.37, "0 to 1.5 eV": 0.19}, "shares_at_the_fermi_level_percent": {"Ru 4d": 61, "Cl 3p": 22, "Br 4p": 16, "the rest": 1}, "states_at_the_fermi_level_per_eV_per_atom_of_its_element": {"Ru 4d": 1.43, "Br 4p": 0.36, "Cl 3p": 0.26}}, "structure": {"cell": {"a": 5.674, "b": 6.135, "c": 10.837}, "sites": [["Ru", "4a", 0, 0, 0], ["Br", "4b", 0.25, 0.1693, 0.1612], ["Cl", "4b", 0.25, 0.1564, 0.8487], ["Cl", "4b", 0.25, 0.1937, 0.4985]], "relaxed_in": "r²SCAN+rVV10", "starting_structure": "a calculated one from the Open Quantum Materials Database"}, "ground_state": {"method": "r²SCAN+rVV10", "program": "our DFT code", "energy_above_hull_meV_per_atom": 9, "magnetic_order": "ferromagnetic"}, "notes_on_the_results": {"notes": ["Within 1.5 eV of the Fermi level the density of states, per eV and atom and averaged over about 0.1 eV, is highest (1.09) at −0.80 eV. It stays above half of that from −1.08 to +0.08 eV. Within 1.5 eV of the Fermi level it is lowest (0.010) at +1.20 eV."]}, "run_times": {"this_property": ["Our DFT code, r²SCAN+rVV10 single point with density of states, 2 runs (8 atoms, 12×12×12 k-mesh for the density of states, spin-polarised): 38 s (294 k-points) and 3.1 min (10×10×10 k-mesh) on 16 vCPUs."]}}